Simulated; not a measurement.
{"formula": "Zr6PdN", "space_group": "P-1", "property": "orbital make-up of the electronic states", "method": {"name": "r²SCAN, with Löwdin's projections of the states", "program": "our DFT code", "known_error": "In our tests on 61 crystals, our DFT code and VASP agreed within 0.05 eV on a centre and 1 point on a share nine times in ten, but another choice of orbitals often changes a share by 10 to 60% of itself, and typically moves a centre by 0.1 eV, or by 0.3 for an early metal's d and 0.7 for a metal's p."}, "notes": ["Our DFT code projects the states on free atoms' orbitals, made orthogonal by Löwdin's method, and our own script averages over energy, so counts and shares are approximate.", "A shell's centre is the mean energy of the middle 80% of its filled states, over all its element's atoms, and its marks are the means around their 10% and 90% points. Its count includes its share of the bonds, so a formally empty shell has one too.", "What a shell has below the lowest energy that is counted, as in the 2s bands of N, O and F, is left out, so its count can be short.", "Energies are from the Fermi level, and states are counted down to −12 eV. A shell may have gaps between its marks, so its centre is a mean and needn't be a level. Weight in a distant band can pull a mark far out, and the centre too.", "Densities of states are of both spins, and are converged to about 5%, except beside narrow peaks and in dips. Those at the Fermi level are averaged over about 0.1 eV, so beside a steep edge they take in its tail.", "The rest of the states lies in shells that aren't named, such as most elements' outer s, or in no orbital, as between the atoms. Most metals' empty p shells aren't projected on, so their neighbours' counts and shares take in part of that weight."], "values": {"filled_shells": {"Zr 4d": {"electrons_per_atom": 2.9, "centre_eV": -1.71, "lower_mark_eV": -4.5, "upper_mark_eV": -0.4}, "Pd 4d": {"electrons_per_atom": 9.2, "centre_eV": -3.81, "lower_mark_eV": -4.2, "upper_mark_eV": -2.8}, "N 2p": {"electrons_per_atom": 4.1, "centre_eV": -5.03, "lower_mark_eV": -5.5, "upper_mark_eV": -2.8}}, "states_at_the_fermi_level_per_eV_per_atom": 0.86, "mean_states_per_eV_per_atom_in_ranges_from_the_fermi_level": {"−1.5 to 0 eV": 0.93, "−0.3 to 0 eV": 0.79, "0 to 0.3 eV": 0.93, "0 to 1.5 eV": 0.91}, "shares_at_the_fermi_level_percent": {"Zr 4d": 81, "Pd 4d": 5, "N 2p": 1, "the rest": 13}, "states_at_the_fermi_level_per_eV_per_atom_of_its_element": {"Zr 4d": 0.94, "Pd 4d": 0.37, "N 2p": 0.059}}, "structure": {"cell": {"a": 5.132, "b": 5.733, "c": 5.888, "alpha": 98.08, "beta": 112.83, "gamma": 90.86}, "sites": [["Zr", "2i", 0.1091, 0.6316, 0.2464], ["Zr", "2i", 0.2666, 0.1785, 0.5222], ["Zr", "2i", 0.4362, 0.7067, 0.8396], ["Pd", "1a", 0, 0, 0], ["N", "1h", 0.5, 0.5, 0.5]], "relaxed_in": "r²SCAN", "starting_structure": "a calculated one from the Alexandria database"}, "ground_state": {"method": "r²SCAN", "program": "our DFT code", "energy_above_hull_meV_per_atom": 102, "magnetic_order": "none"}, "notes_on_the_results": {"notes": ["Within 1.5 eV of the Fermi level the density of states, per eV and atom and averaged over about 0.1 eV, is highest (1.26) at −1.35 eV. Within 1.5 eV of the Fermi level it is lowest (0.74) at −0.40 eV."]}, "run_times": {"this_property": ["Our DFT code, r²SCAN single point with density of states (8 atoms, 392 k-points, 2,016-point k-mesh for the density of states): 36 s on 16 vCPUs (AMD EPYC)."]}}